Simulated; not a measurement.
{"formula": "La2NSe", "space_group": "R3m", "property": "electric field gradients and quadrupole couplings", "method": {"name": "r²SCAN", "program": "dft", "known_error": "In our tests on 74 crystals, none a known magnet or with a U, 83 quadrupole couplings lay typically 10% from the measured ones, but small ones can be far off, and in four salts with nearly degenerate d orbitals Fe's Mössbauer splittings were mostly 1.6 to 3 times too large."}, "notes": ["The gradients are for atoms at rest. Vzz is the tensor's principal value of largest size. A coupling is the size of eQVzz/h, for the isotope's tabulated quadrupole moment Q (Stone, IAEA, INDC(NDS)-0833, 2021). A site's number counts its element's sites in the structure's order.", "The gradients are those of the magnetic state, whose order, uneven filling of the orbitals or slight distortion can give a site a gradient or an asymmetry that the structure's symmetry forbids. Where it makes a site's atoms differ, the largest is given. An NQR line leaves out the hyperfine field of that order, which would split it.", "The remaining notes are on the crystal's structure and ground state.", "r²SCAN can give a metal moments that are too large, or that the real one lacks, and can choose the wrong order."], "caution": "Some of these results are doubtful; see the notes after them.", "structure": {"cell": {"a": 3.91, "c": 21.151}, "sites": [["La", "3a", 0, 0, 0], ["La", "3a", 0, 0, 0.2004], ["N", "3a", 0, 0, 0.5925], ["Se", "3a", 0, 0, 0.7661]], "relaxed_in": "r²SCAN", "starting_structure": "a calculated one from the Alexandria database"}, "values": {"sites": {"La1": {"Vzz_1e21_V_per_m2": -3.36, "asymmetry": 0.0, "isotope": "139La", "quadrupole_coupling_size_MHz": 16.7, "highest_NQR_line_MHz": 3.59}, "La2": {"Vzz_1e21_V_per_m2": 2.55, "asymmetry": 0.0, "isotope": "139La", "quadrupole_coupling_size_MHz": 12.7, "highest_NQR_line_MHz": 2.72}, "N": {"Vzz_1e21_V_per_m2": 0.27, "asymmetry": 0.0, "Vzz_axis": "along c", "isotope": "14N", "quadrupole_coupling_size_MHz": 0.135, "highest_NQR_line_MHz": 0.101}, "Se": {"Vzz_1e21_V_per_m2": 3.43, "asymmetry": 0.0}}}, "ground_state": {"method": "r²SCAN", "program": "dft", "energy_above_hull_meV_per_atom": 65, "magnetic_order": "ferromagnetic", "kind_of_order_is_decided_in_this_method": false}, "notes_on_the_results": {"notes": ["By Löwdin's projections, N's p orbital along the axis of Vzz holds 1.37 electrons, and the two across it 1.37 each on average. These counts move charge from anions to cations, so they compare only between sites with like neighbours, and to about 0.03 electron. In our tests an imbalance of under 0.2 electron followed the gradient poorly.", "At La1, La2 and Se, a coarser mesh of k-points may change the gradient by up to a quarter, or by 0.04 × 10²¹ V/m² where it is small.", "The remaining notes are on the crystal's structure and ground state.", "Another structure of this formula, one from Alexandria in space group R-3m, lies 48 meV per atom below the crystal.", "The magnetic order is undecided, since the lowest states are too close to rank with confidence."]}, "run_times": {"this_property": ["r²SCAN single point with electric field gradients, 2 runs (4 atoms, spin-polarised): 39 s (4,624 k-points) and 2.2 min (13,500 k-points) on 16 vCPUs (AMD EPYC).", "r²SCAN single point (4 atoms, 2,704 k-points, spin-polarised): 28 s on 16 vCPUs (AMD EPYC).", "Together these used 54 vCPU-minutes."]}}